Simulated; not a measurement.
{"formula": "SrZrSb2", "space_group": "R-3m", "property": "Mössbauer parameters", "of": {"nucleus": "121Sb"}, "method": {"name": "r²SCAN+rVV10", "program": "dft", "known_error": "In our tests its isomer shifts missed 16 measured ones by 0.5 mm/s on average, and its quadrupole couplings missed 83 measured ones of various elements, three of them Sb's, by 10% in the median."}, "notes": ["The parameters are for atoms at rest. Velocities are for the γ ray of 37.13 keV. The coupling is eQVzz, for the ground level's tabulated quadrupole moment Q of −543 mb (Stone, IAEA, INDC(NDS)-0833, 2021).", "The isomer shift is against InSb, from the density at the nucleus by a straight line that is fitted to the measured shifts of 16 sites. In our tests that line put InSb itself at +0.47 mm/s, and not at zero. How well it ranks similar crystals hasn't been tested.", "Spin–orbit coupling is left out, which can move the gradients at and beside Sb. In our tests it moved some heavy elements' by next to nothing, and Bi's in Bi₂Se₃ by over half."], "values": {"sites": {"Sb": {"isomer_shift_mm_per_s": 1.12, "quadrupole_coupling_mm_per_s": 1.48, "Vzz_1e21_V_per_m2": -3.38, "asymmetry": 0, "Vzz_axis": "along c"}}}, "structure": {"cell": {"a": 4.283, "c": 22.653}, "sites": [["Sr", "3a", 0, 0, 0], ["Zr", "3b", 0, 0, 0.5], ["Sb", "6c", 0, 0, 0.2384]], "relaxed_in": "r²SCAN+rVV10", "starting_structure": "a calculated one from the Alexandria database"}, "ground_state": {"method": "r²SCAN+rVV10", "program": "dft", "energy_above_hull_meV_per_atom": 0, "magnetic_order": "none"}, "notes_on_the_results": {"notes": ["By Löwdin's projections, Sb's valence shell holds 1.53 s and 3.87 p electrons, of which the p orbital along the axis of Vzz holds 1.31 electrons, and the two across it 1.28 each on average. These counts move charge from anions to cations, so they compare only between sites with like neighbours, and to about 0.03 electron. In our tests an imbalance of under 0.2 electron followed the gradient poorly. In a few test crystals an s electron was worth about −19 mm/s of shift, and a p electron +1."]}, "run_times": {"this_property": ["r²SCAN+rVV10 single point with electric field gradients, 2 runs (4 atoms): 10 s (4,000 k-points) and 16 s (8,788 k-points) on 16 vCPUs (AMD EPYC).", "r²SCAN+rVV10 single point (4 atoms, 2,048 k-points): 24 s on 4 vCPUs (AMD EPYC).", "Together these used 8.5 vCPU-minutes."]}}